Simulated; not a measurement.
{"material": "Nb₅Te₄ on SiGe(001)", "family": "metallic compounds on silicon and germanium", "design": {"semiconductor": "SiGe", "face": "(001)", "contact": "Nb5Te4"}, "name": "Nb₅Te₄ on SiGe(001)", "semiconductor": "SiGe", "semiconductor_face": "(001)", "contact": "Nb5Te4", "contact_structure": "relaxed from COD 1522884", "contact_space_group": "I4/m", "spin": "none, so any magnetic order is left out", "terminating_element": null, "segregated_element": null, "method": "Periodic cells of alternating semiconductor and contact, each with two interfaces and its own orientation of the contact, which takes the strain. The learned potential PET-MAD chose each cell's endings and arrangement. Our DFT code then relaxed all but the semiconductor's middle in r²SCAN (PAW, 480 eV). A barrier joins r²SCAN's Fermi level to the bulk's HSE06 band edges through the electrostatic potential in that middle, with spin–orbit coupling in the valence edge. It and the interface energy are means of the cell's two interfaces. The interface energy is against the bulk semiconductor and the strained contact, whose strain energy is the learned potential's, at the chemical potentials given, which are in the middle of any range that is left free, and against the pure element for any added atoms. That with no reservoir has each cell at the potentials that favour it least, of those that the two crystals allow. A relaxation has settled once its forces are under 0.12 eV/Å and the next step promises under 0.03 eV, or once they are under 0.35 eV/Å and two steps have gained under 0.03 eV.", "check_against_measurements": {"summary": "This method failed its comparison with measurements on such contacts. Against published barriers of 12 compound contacts on Si and Ge, half of them sputtered nitrides and most with one reading, it was 0.30 eV off (root mean square). The difference between two contacts was 0.36 eV off, which is worse than the 0.26 eV of predicting none, and had the right sign in only 7 of 18 pairs that differ by 0.2 eV or more. Three of the nitrides, including the worst miss, had an amorphous layer at the interface, which the calculation lacks, but it fails without them too. SiGe and interface energies are unchecked. So these values are this method's, and aren't known to be a real contact's.", "properties": {}}, "notes": ["with one cell, the barrier is that of the arrangement found, and another search could give a different one", "every interface is clean and at 0 K; the search lets the outer 3 to 4 Å of each crystal mix, which for a reactive metal can take up most or all of the contact, as that may be only 11 Å thick", "the search is short and can miss the lowest arrangement, and the barriers have no image lowering or band bending", "the k-mesh is shifted to leave out the zone's centre, so states at a band's very edge aren't sampled; a negative barrier means that the Fermi level lies in the band, and its size is rough", "VASP supplied the band edges' small steps from the k-mesh to the true extrema, and the spin–orbit shift", "SiGe is an ordered crystal, which stands for the alloy with equal parts"], "electron_barrier_eV": 0.6, "hole_barrier_eV": 0.44, "hse06_band_gap_eV": 1.03, "interface_energy_J_per_m2": 0.69, "interface_energy_with_no_reservoir_J_per_m2": 0.77, "values_are": "means over the cells", "cells_without_a_result": 0, "barrier_standard_error_eV": 0.14, "barrier_standard_error_is": "from the 0.14 eV by which such a contact's cells usually scatter", "chemical_potentials_against_the_elements_eV": {"Si": 0.01, "Ge": 0.01, "Nb": -0.4, "Te": -0.5}, "cells": [{"contact_face": "(101)", "contact_strains_percent": [6.9, 0.7], "area_angstrom2": 61.5, "formula": "Ge36Nb16Si36Te14", "electron_barrier_eV": 0.6, "hole_barrier_eV": 0.44, "interface_energy_J_per_m2": 0.69, "rough_electron_barriers_at_the_semiconductors_upper_and_lower_faces_from_the_field_in_its_middle_eV": [0.67, 0.53], "k_mesh": [4, 4, 1], "largest_force_eV_per_angstrom": 0.231, "relaxation_settled": true, "thickest_mixed_layer_angstrom": 0.0, "contact_atoms": 30, "contact_atoms_over_3.6_angstrom_from_the_semiconductors": 18, "structure_from_the_learned_potential": {"lattice_angstrom": [[7.841, 0.0, 0.0], [0.0, 7.841, 0.0], [0.291, 3.372, 36.947]], "species": ["Te", "Nb", "Nb", "Nb", "Nb", "Te", "Te", "Nb", "Te", "Ge", "Ge", "Ge", "Ge", "Si", "Si", "Si", "Si", "Ge", "Ge", "Ge", "Ge", "Si", "Si", "Si", "Si", "Ge", "Ge", "Ge", "Ge", "Si", "Si", "Si", "Si", "Ge", "Ge", "Ge", "Ge", "Si", "Si", "Si", "Si", "Ge", "Ge", "Ge", "Ge", "Si", "Si", "Si", "Si", "Ge", "Ge", "Ge", "Ge", "Si", "Si", "Si", "Si", "Ge", "Ge", "Ge", "Ge", "Si", "Si", "Si", "Si", "Ge", "Ge", "Ge", "Ge", "Si", "Si", "Si", "Si", "Ge", "Ge", "Ge", "Ge", "Si", "Si", "Si", "Si", "Te", "Nb", "Te", "Te", "Nb", "Nb", "Nb", "Nb", "Te", "Te", "Nb", "Te", "Te", "Nb", "Nb", "Nb", "Nb", "Te", "Te", "Nb", "Te"], "cartesian_positions_angstrom": [[4.58, 5.203, -17.106], [0.353, 1.176, -17.316], [1.966, 6.48, -17.113], [5.464, 7.761, -16.056], [6.98, 5.22, -15.551], [2.784, 1.061, -15.789], [6.754, 2.253, -15.072], [0.226, 7.64, -14.817], [1.845, 5.383, -14.495], [5.738, 7.06, -13.418], [5.907, 4.529, -13.119], [2.015, 0.815, -13.08], [1.933, 3.348, -12.761], [7.703, 7.8, -11.982], [3.992, 0.023, -11.91], [4.006, 3.937, -11.739], [7.747, 3.94, -11.664], [7.73, 1.884, -10.443], [3.86, 5.946, -10.42], [0.042, 5.957, -10.412], [4.054, 1.931, -10.406], [1.959, 1.933, -9.127], [5.872, 5.919, -9.063], [1.954, 5.914, -8.99], [5.897, 1.934, -8.93], [1.957, 3.895, -7.678], [1.967, 0.034, -7.629], [5.885, 3.953, -7.642], [5.878, 7.814, -7.586], [3.913, 3.92, -6.26], [3.913, 0.003, -6.226], [0.006, 3.923, -6.255], [0.009, 0.002, -6.232], [3.921, 5.881, -4.852], [3.921, 1.96, -4.852], [0.0, 5.881, -4.852], [0.0, 1.96, -4.852], [5.881, 1.96, -3.465], [5.881, 5.881, -3.465], [1.96, 1.96, -3.465], [1.96, 5.881, -3.465], [5.881, 3.921, -2.079], [5.881, 0.0, -2.079], [1.96, 3.921, -2.079], [1.96, 0.0, -2.079], [0.0, 0.0, -0.693], [0.0, 3.921, -0.693], [3.921, 0.0, -0.693], [3.921, 3.921, -0.693], [0.0, 1.96, 0.693], [0.0, 5.881, 0.693], [3.921, 1.96, 0.693], [3.921, 5.881, 0.693], [1.96, 5.881, 2.079], [1.96, 1.96, 2.079], [5.881, 5.881, 2.079], [5.881, 1.96, 2.079], [1.96, 0.0, 3.465], [1.96, 3.921, 3.465], [5.881, 0.0, 3.465], [5.881, 3.921, 3.465], [3.921, 3.921, 4.852], [3.921, 0.0, 4.852], [7.841, 3.921, 4.852], [7.841, 0.0, 4.852], [3.906, 5.899, 6.305], [3.915, 1.945, 6.212], [7.831, 5.896, 6.183], [7.867, 1.938, 6.277], [5.845, 1.906, 7.608], [5.959, 5.947, 7.649], [2.023, 1.902, 7.674], [1.846, 5.911, 7.656], [5.959, 3.909, 8.871], [1.893, 3.912, 8.981], [1.921, -0.026, 9.16], [5.982, 0.04, 9.147], [3.959, 4.515, 10.016], [3.881, 6.916, 10.339], [7.793, 3.229, 10.3], [0.111, 0.868, 10.66], [4.056, 2.518, 11.661], [5.634, 0.216, 11.942], [7.008, 5.609, 12.196], [3.11, 6.802, 12.933], [6.792, 2.632, 12.683], [0.43, 0.112, 13.19], [3.954, 1.401, 14.26], [5.565, 6.69, 14.449], [1.332, 2.66, 14.271], [5.204, 3.822, 14.93], [6.678, 1.267, 15.313], [0.353, 6.488, 15.617], [3.805, 7.503, 16.499], [7.64, 3.698, 16.517], [1.387, 1.173, 16.829], [4.824, 2.233, 17.284], [6.416, 7.539, 17.592], [2.416, 3.749, 17.587], [5.852, 4.758, 18.478], [7.36, 2.127, 18.799], [1.014, 7.422, 19.177]]}, "structure_relaxed_in_r2scan": {"lattice_angstrom": [[7.841, 0.0, 0.0], [0.0, 7.841, 0.0], [0.492, 3.303, 36.949]], "species": ["Te", "Nb", "Nb", "Nb", "Nb", "Te", "Te", "Nb", "Te", "Ge", "Ge", "Ge", "Ge", "Si", "Si", "Si", "Si", "Ge", "Ge", "Ge", "Ge", "Si", "Si", "Si", "Si", "Ge", "Ge", "Ge", "Ge", "Si", "Si", "Si", "Si", "Ge", "Ge", "Ge", "Ge", "Si", "Si", "Si", "Si", "Ge", "Ge", "Ge", "Ge", "Si", "Si", "Si", "Si", "Ge", "Ge", "Ge", "Ge", "Si", "Si", "Si", "Si", "Ge", "Ge", "Ge", "Ge", "Si", "Si", "Si", "Si", "Ge", "Ge", "Ge", "Ge", "Si", "Si", "Si", "Si", "Ge", "Ge", "Ge", "Ge", "Si", "Si", "Si", "Si", "Te", "Nb", "Te", "Te", "Nb", "Nb", "Nb", "Nb", "Te", "Te", "Nb", "Te", "Te", "Nb", "Nb", "Nb", "Nb", "Te", "Te", "Nb", "Te"], "cartesian_positions_angstrom": [[4.5, 5.234, -17.089], [0.236, 1.199, -17.231], [1.872, 6.457, -17.044], [5.434, 7.768, -16.067], [6.915, 5.333, -15.567], [2.744, 1.084, -15.756], [6.607, 2.3, -14.983], [0.189, 7.678, -14.83], [1.75, 5.35, -14.483], [5.715, 7.088, -13.454], [5.989, 4.493, -13.124], [2.026, 0.846, -13.089], [1.971, 3.338, -12.774], [7.697, 7.815, -12.013], [3.972, 0.0, -11.896], [4.05, 3.915, -11.771], [7.799, 3.916, -11.641], [7.743, 1.863, -10.432], [3.883, 5.91, -10.44], [0.064, 5.963, -10.436], [4.071, 1.925, -10.416], [1.978, 1.92, -9.126], [5.893, 5.926, -9.08], [1.972, 5.911, -9.001], [5.906, 1.917, -8.921], [1.955, 3.892, -7.689], [1.984, 0.026, -7.632], [5.893, 3.955, -7.656], [5.886, 7.802, -7.582], [3.916, 3.921, -6.27], [3.922, -0.001, -6.223], [0.01, 3.922, -6.258], [0.022, -0.002, -6.235], [3.921, 5.881, -4.852], [3.921, 1.96, -4.852], [0.0, 5.881, -4.852], [0.0, 1.96, -4.852], [5.881, 1.96, -3.465], [5.881, 5.881, -3.465], [1.96, 1.96, -3.465], [1.96, 5.881, -3.465], [5.881, 3.921, -2.079], [5.881, 0.0, -2.079], [1.96, 3.921, -2.079], [1.96, 0.0, -2.079], [0.0, 0.0, -0.693], [0.0, 3.921, -0.693], [3.921, 0.0, -0.693], [3.921, 3.921, -0.693], [0.0, 1.96, 0.693], [0.0, 5.881, 0.693], [3.921, 1.96, 0.693], [3.921, 5.881, 0.693], [1.96, 5.881, 2.079], [1.96, 1.96, 2.079], [5.881, 5.881, 2.079], [5.881, 1.96, 2.079], [1.96, 0.0, 3.465], [1.96, 3.921, 3.465], [5.881, 0.0, 3.465], [5.881, 3.921, 3.465], [3.921, 3.921, 4.852], [3.921, 0.0, 4.852], [7.841, 3.921, 4.852], [7.841, 0.0, 4.852], [3.888, 5.906, 6.306], [3.894, 1.944, 6.214], [7.827, 5.903, 6.176], [7.843, 1.934, 6.291], [5.811, 1.908, 7.622], [5.95, 5.956, 7.624], [2.002, 1.94, 7.681], [1.827, 5.926, 7.66], [5.891, 3.933, 8.849], [1.838, 3.94, 9.015], [1.925, 0.005, 9.161], [5.991, 0.024, 9.161], [3.913, 4.538, 10.035], [3.871, 6.926, 10.343], [7.701, 3.284, 10.29], [0.094, 0.888, 10.64], [4.145, 2.541, 11.653], [5.711, 0.174, 11.97], [7.123, 5.524, 12.152], [3.156, 6.796, 12.908], [6.852, 2.533, 12.686], [0.406, 0.106, 13.157], [4.065, 1.434, 14.209], [5.679, 6.69, 14.403], [1.392, 2.622, 14.278], [5.25, 3.816, 14.977], [6.748, 1.259, 15.39], [0.465, 6.442, 15.589], [3.963, 7.553, 16.47], [7.701, 3.702, 16.537], [1.473, 1.085, 16.8], [4.933, 2.278, 17.367], [6.553, 7.494, 17.588], [2.445, 3.659, 17.648], [5.943, 4.77, 18.524], [7.499, 2.091, 18.739], [1.149, 7.369, 19.162]]}}], "notes_on_the_results": {"notes": ["the search could add or remove atoms at the chemical potentials given, as if from a reservoir, and the interface energy includes what that gained; had the two crystals been their only source, with pure elements left over, the same cells would give 0.77 J/m², or less if those elements reacted in turn"]}, "run_times": ["structure search with the learned potential PET-MAD (102 atoms): 473 s on 16 vCPUs (AMD EPYC).", "r²SCAN relaxation in our DFT code (102 atoms): 231 s on 16 vCPUs (AMD EPYC).", "r²SCAN single point in our DFT code (102 atoms): 288 s on 16 vCPUs (AMD EPYC)."]}